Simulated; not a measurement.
{"formula": "Cs2NaHoCl6", "space_group": "Fm-3m", "property": "Raman spectrum", "method": {"name": "harmonic modes at Γ, from force constants by displacements in r²SCAN+rVV10, and Born charges and Raman tensors by perturbation theory in r²SCAN, with Placzek's formula for a powder's areas at 532 nm and 300 K, off resonance", "program": "Our DFT code for the Raman tensors, 0.2.0 for the vibrations, the Born charges and the permittivity for the crystal's structure, with our own scripts for the modes, their symmetries and their areas", "known_error": "In our tests on 40 insulators, half of 110 measured Raman lines were met within 1.4%, and nine in ten within 7%; the line of largest area was the one that is measured strongest in 8 of 10 crystals (whose spectra we took from memory), and no efficiency was set against a measured one."}, "notes": ["Strongest means of largest area. Widths aren't calculated, and a narrow line may stand taller.", "Only a few kinds of bond are examined in naming a mode's motion, so it may also stretch others.", "Our tests of these vibrations against measurement had no crystal with a partly filled 4f shell in the core.", "The remaining notes are on the crystal's structure and ground state.", "Ho is calculated as trivalent, with its 4f electrons held in the core, so their moment and levels are left out. Its PAW file is pslibrary's, regenerated with an added f projector that was set by agreement with VASP.", "The gap in r²SCAN+rVV10 is usually too narrow, but the 4f levels that are left out, above all Pr's and Tb's, can really lie inside a wide gap, and make the real one narrower still."], "structure": {"cell": {"a": 10.611}, "sites": [["Cs", "8c", 0.25, 0.25, 0.25], ["Na", "4a", 0, 0, 0], ["Ho", "4b", 0.5, 0.5, 0.5], ["Cl", "24e", 0.2548, 0, 0]], "relaxed_in": "r²SCAN+rVV10", "starting_structure": "a calculated one from the Materials Project"}, "values": {"lines_allowed_by_symmetry": 4, "strongest_line_cm-1": 128, "strongest_line_percent_of_area": 80, "strongest_line_efficiency_1e-9_per_cm_per_sr": null, "total_efficiency_1e-9_per_cm_per_sr": null, "lines": [{"frequency_cm-1": 48, "symmetry": "T2g", "area_percent_of_strongest": null, "kinetic_energy_and_motion": "Cs 100%"}, {"frequency_cm-1": 128, "symmetry": "T2g", "area_percent_of_strongest": 100, "kinetic_energy_and_motion": "Cl 100%; bends HoCl₆ groups"}, {"frequency_cm-1": 240, "symmetry": "Eg", "area_percent_of_strongest": 5, "kinetic_energy_and_motion": "Cl 100%; stretches Ho–Cl antisymmetrically"}, {"frequency_cm-1": 299, "symmetry": "A1g", "area_percent_of_strongest": 20, "kinetic_energy_and_motion": "Cl 100%; stretches Ho–Cl symmetrically"}], "optical_modes_by_where_symmetry_allows_them": {"Raman": "A1g + Eg + 2T2g", "infrared": "4T1u", "neither Raman nor infrared": "T1g + T2u"}, "mean_electronic_permittivity": 2.71}, "ground_state": {"method": "r²SCAN+rVV10", "program": "our DFT code", "energy_above_hull_meV_per_atom": 0, "magnetic_order_without_4f_moments": "none"}, "notes_on_the_results": {"notes": ["Its lines under 50 cm⁻¹ aren't counted among the strongest, in the shares or in the efficiencies. They lie close to the laser's own line, and their areas go nearly as the inverse square of an unsure frequency. As calculated, and in percent of the strongest line above 50 cm⁻¹, the area is 20 at 48 cm⁻¹.", "A separate calculation of its harmonic spectrum, by frozen waves, found no imaginary mode at its own wavevectors.", "The structure was relaxed with older ones. The vibrations, the Born charges and the permittivity have the older ones too. That build's file for Ho also holds the 4f electrons in the core, which may make the lines too weak, so their efficiencies have no value. It would give slightly different vibrations and structure, which could change the weaker lines' areas, but all the values are for the printed structure."]}, "run_times": {"this_property": ["Our DFT code, r²SCAN+rVV10 finite-difference Γ-point phonons with their ground state (10 atoms, 3×3×3 k-mesh): 4.3 min on 16 vCPUs (AMD EPYC).", "Our DFT code, r²SCAN DFPT permittivity and Born charges with their ground state (10 atoms, 3×3×3 k-mesh, 4×4×4 k-mesh for the field's response in a reduced basis, 10×10×10 k-mesh for the sum of the electric susceptibility): 2.6 min on 4 vCPUs (AMD EPYC).", "Our DFT code, r²SCAN DFPT Raman tensors and χ⁽²⁾ with their ground state (10 atoms, 2×2×2 k-mesh, further k-points of its own for the field's response): 41 s on 16 vCPUs (Intel Xeon).", "Together these used 91 vCPU-minutes."]}}